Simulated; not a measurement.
{"formula": "Sr2Pd4CuSb3", "space_group": "P-4m2", "property": "Bader charges", "method": {"name": "r²SCAN, with Bader's analysis of the density", "program": "our DFT code", "known_error": "In our tests on over 100 crystals, our DFT code's and VASP's mean charges of an element differed by 0.01 e in the median, and by about 0.3 e at most, in perchlorates, where our DFT code's match a calculation with all the electrons."}, "notes": ["Sites are numbered by element in the order of the structure's list, and are given only where an element's atoms differ by 0.05 e or more.", "A Bader charge is not an oxidation state: in a salt it's usually smaller, and in an alloy it also counts how the atoms share the space.", "Our own script averages the atoms' charges, and gives any maximum of the density on a bond between two like atoms of a non-metal or metalloid to those atoms.", "Electrons between the atoms, as in an electride, count as an atom's unless the density has a maximum there.", "The values leave out spin–orbit coupling."], "values": {"mean_charges_e": {"Sr": 1.43, "Pd": -0.66, "Cu": 0.03, "Sb": -0.08}, "charges_of_unlike_sites_e": {"Pd1": -0.55, "Pd2": -0.56, "Pd3": -0.77}, "mean_basin_volumes_Å3": {"Sr": 19.1, "Pd": 22.4, "Cu": 16.5, "Sb": 25.7}}, "structure": {"cell": {"a": 4.587, "c": 10.512}, "sites": [["Sr", "2g", 0, 0.5, 0.254], ["Pd", "1a", 0, 0, 0], ["Pd", "1b", 0.5, 0.5, 0], ["Pd", "2g", 0, 0.5, 0.6178], ["Cu", "1c", 0.5, 0.5, 0.5], ["Sb", "1d", 0, 0, 0.5], ["Sb", "2g", 0, 0.5, 0.8676]], "relaxed_in": "r²SCAN", "starting_structure": "a calculated one from the Alexandria database"}, "ground_state": {"method": "r²SCAN", "program": "our DFT code", "energy_above_hull_meV_per_atom": 14, "magnetic_order": "none"}, "run_times": {"this_property": ["Our DFT code, r²SCAN single point with Bader charges (10 atoms, 384 k-points): 48 s on 4 vCPUs (AMD EPYC)."]}}